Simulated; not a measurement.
{"formula": "Ca2As3", "space_group": "P2/c", "property": "band gap", "method": {"name": "HSE06, without phonons or spin–orbit coupling, but for the values that name the coupling", "program": "dft"}, "notes": ["HSE06's band edges were sought on its k-mesh, at points where the ground state's bands lie at or near their edges, and where its own levels pointed to a narrower gap. So a place that symmetry doesn't fix is usually taken from those bands, and is only rough.", "Coordinates of k are in the reciprocal axes of the conventional cell."], "structure": {"cell": {"a": 11.997, "b": 5.825, "c": 18.099, "beta": 130.49}, "sites": [["Ca", "2e", 0, 0.0362, 0.25], ["Ca", "2f", 0.5, 0.0951, 0.25], ["Ca", "4g", 0.1349, 0.2615, 0.5105], ["Ca", "4g", 0.2393, 0.4536, 0.2488], ["Ca", "4g", 0.3748, 0.2448, 0.0005], ["As", "4g", 0.0755, 0.4566, 0.8412], ["As", "4g", 0.1614, 0.0484, 0.6738], ["As", "4g", 0.188, 0.2226, 0.0796], ["As", "4g", 0.2834, 0.27, 0.4213], ["As", "4g", 0.3961, 0.0991, 0.8447], ["As", "4g", 0.4543, 0.3951, 0.6661]], "relaxed_in": "r²SCAN", "starting_structure": "a calculated one from the Materials Project"}, "values": {"band_gap_eV": 0.65, "gap_type": "indirect", "valence_top_at": "near k = (0, 0.25, 0)", "conduction_bottom_at": "zone-boundary point k = (0.5, 0.5, 0)", "least_direct_gap_eV": 0.91, "least_direct_gap_at": "zone-boundary point k = (0.5, 0.5, 0)", "band_gap_with_spin_orbit_eV": 0.64}, "ground_state": {"method": "r²SCAN", "program": "dft", "energy_above_hull_meV_per_atom": 7, "band_gap_eV": 0.42, "magnetic_order": "none"}, "notes_on_the_results": {"notes": ["The gap with spin–orbit coupling is HSE06's, less the 0.01 eV that the coupling takes from the gap in r²SCAN on this structure."], "on_the_method": {"known_error": "In our tests on 27 semiconductors to which it gave under 1 eV, HSE06 missed the measured gap by 0.2 eV on average."}}, "run_times": {"this_property": ["HSE06 single point with band energies (40 atoms, 6 k-points, bands at 8 k-points): 1.9 min on 32 vCPUs (AMD EPYC).", "r²SCAN+SOC single point with band energies (40 atoms, 16 k-points, with a search for the band edges over many further k-points): 2.4 min on 16 vCPUs (AMD EPYC).", "Together these used 99 vCPU-minutes.", "Of these, the runs added for a study of the band edges with spin–orbit coupling (methods run: r²SCAN+SOC) used 39 vCPU-minutes.", "A calculation may also rest on runs that weren't added for it."]}}